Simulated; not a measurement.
{"series": "Ions by the loss of AsH3 from Zn(AsH3)X2, in the gas", "what_changes": "the ligand X", "about": "These values are gathered from the members' own records, and the series may have further members that aren't given here. A pair of members is compared in the methods that have both. The methods disagree on it if two put it in opposite orders, each by more than any stated margin, and it's otherwise too close to tell if one is within that margin. Signs are counted likewise. A percentage is null where the mean size is within the margin. Agreement between methods doesn't show that they're right.", "quantities": [{"quantity": "the threshold at 0 K of dissociative ionisation, in eV", "methods_and_checks": ["A threshold is the least energy that an electron has to bring for the parts at rest, with no barrier or resonance calculated, and a negative one means that the step gives out energy. Single points in PySCF, in a triple-zeta basis with diffuse functions (quadruple zeta for CCSD(T)), on ωB97X-D3(BJ) structures, with a shared spin–orbit shift and, unless the value is vertical, zero-point energy. A member may never have been made. Each ion has the lowest form that any start reached. Other isomers weren't searched for, and may lie lower. The check that follows covers only the members that are marked as within it. On 16 measured thresholds of dissociative ionisation (of halomethanes, three hydrides and three carbonyls), ωB97M-V is off by a mean of 0.25 eV (2.1%), which passes the limit of 3% that was set beforehand, as do its trends."], "members": [{"member": "e⁻ + ZnEt2(AsH3) → ZnEt2⁺ + AsH3 + 2 e⁻ (X = Et)", "ωB97M-V": 8.29, "PBE0-D3(BJ)": 8.04, "r²SCAN-D4": 7.92, "B2GP-PLYP-D3(BJ)": 8.22, "CCSD(T)": 8.31}, {"member": "e⁻ + ZnCl2(AsH3) → ZnCl2⁺ + AsH3 + 2 e⁻ (X = Cl)", "ωB97M-V": 12.01, "PBE0-D3(BJ)": 11.79, "r²SCAN-D4": 11.58, "B2GP-PLYP-D3(BJ)": 12.05, "CCSD(T)": 12.03}], "agreement": {"margin": 0.05, "all methods": {"on_each_member's_sign": {"agree": 2, "disagree": 0}, "on_each_pair's_order": {"agree": 1, "disagree": 0}}, "PBE0-D3(BJ) against ωB97M-V": {"on_each_member's_sign": {"agree": 2, "disagree": 0}, "on_each_pair's_order": {"agree": 1, "disagree": 0}, "mean_difference": -0.235, "mean_absolute_difference_as_percent_of_the_mean_size": 2.3, "mean_absolute_difference_in_changes_between_members_as_percent_of_their_mean_size": 0.8}, "r²SCAN-D4 against ωB97M-V": {"on_each_member's_sign": {"agree": 2, "disagree": 0}, "on_each_pair's_order": {"agree": 1, "disagree": 0}, "mean_difference": -0.4, "mean_absolute_difference_as_percent_of_the_mean_size": 3.9, "mean_absolute_difference_in_changes_between_members_as_percent_of_their_mean_size": 1.6}, "B2GP-PLYP-D3(BJ) against ωB97M-V": {"on_each_member's_sign": {"agree": 2, "disagree": 0}, "on_each_pair's_order": {"agree": 1, "disagree": 0}, "mean_difference": -0.015, "mean_absolute_difference_as_percent_of_the_mean_size": 0.5, "mean_absolute_difference_in_changes_between_members_as_percent_of_their_mean_size": 3.0}, "CCSD(T) against ωB97M-V": {"on_each_member's_sign": {"agree": 2, "disagree": 0}, "on_each_pair's_order": {"agree": 1, "disagree": 0}, "mean_difference": 0.02, "mean_absolute_difference_as_percent_of_the_mean_size": 0.2, "mean_absolute_difference_in_changes_between_members_as_percent_of_their_mean_size": 0.0}}}]}